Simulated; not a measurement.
{"formula": "AlN", "crystal": "AlN", "space_group": "P6_3mc", "property": "how much a point defect lowers the lattice thermal conductivity", "of": {"defect": "Cr between the atoms", "charge": 3, "unpaired_electrons": 3, "masses_amu": {"Cr": 52.0}, "1e20_per_cm3_as_percent_of_the_atoms": 0.1}, "series": ["Defects between the atoms in AlN, at a charge of +3, as scatterers of heat", "Cr between the atoms in AlN, at each charge, as a scatterer of heat", "Cr between the atoms in different crystals, at a charge of +3, as a scatterer of heat"], "method": {"programs": "VASP 6.6.1 for the forces, phono3py 4.13 for three-phonon scattering and the Boltzmann equation, FourPhonon 1.3 for four-phonon scattering, and our own scripts for the sum over the three lowest branches, isotope scattering (by Tamura's formula), relaxations, force constants and T-matrix", "steps": ["The defect's spin and starting structure were taken from a separate search of ours in VASP, among several structures. By that search's energies in r²SCAN, set against HSE06's band edges, this is its stable charge for Fermi levels from 0 to 1.99 eV above the valence-band top, in a gap of 5.6 eV.", "It was relaxed in r²SCAN in supercells of 72 and 192 sites, and from r²SCAN's structure in HSE06 and in PBEsol in 72, each at that method's own lattice constants, in a uniform background charge, with its spin held. Since one k-point can distort a defect in the small supercell, r²SCAN relaxed it there with 3 symmetric ones, and the force that one alone then leaves was taken out of the other two methods' relaxations. Its distances and stretching constants are given for the large supercell in r²SCAN, and for the small one in the other two. ", "In each of those, force constants were calculated for the guest and its first neighbours, and for any far-moved or spin-bearing atoms and their neighbours, by moves of ±0.02 Å, with symmetry used for equivalent atoms. In r²SCAN's small supercell that was done for the nearest 15 atoms, out to about the second neighbours, and every method takes the outer ones' part from there. HSE06 and PBEsol take the change from the small supercell to the large one from r²SCAN. Further out, to about 9 Å, the change in the force constants comes from the defect's strain and the pure crystal's third-order constants.", "Each phonon's rate of scattering is the T-matrix's, which holds to all orders for one defect in an endless crystal (after Mingo and others, 2010). It's averaged over the defect's orientations, multiplied by the concentration, and added to the phonon's other rates. A rate that is given for a frequency is a weighted mean over the phonons within about 12% of it, each scaled to it as the fourth power (or within about 20% and as the square, for the pure crystal's). So near a sharp resonance it can be far from the rate at that very frequency. Mass and bonds interfere, so their separate parts don't add up to the whole. A resonance here is a frequency at which one scattering channel's phase shift rises through an odd multiple of π/2, where that channel scatters as strongly as it can. It may be sharp or very broad, and is counted only if the shift goes on by at least 0.1π before it falls back. The shifts are found with the crystal's spectrum smoothed over about 0.2% of its highest frequency, so a resonance that needs a sharper feature of that spectrum, such as a flat band's edge, isn't counted. In 200 tests on coarser grids of frequencies and wavevectors, 96% gave the same result within 3%. In the others the lowest resonance moved by up to 60%, or was found on only one grid.", "The pure crystal was relaxed in each method, at 0 K and with no thermal expansion. HSE06's was relaxed in r²SCAN with the hybrid's change in the forces and stress added, as found in a supercell of 72 atoms.", "Its harmonic force constants come from moving each atom by ±0.02 Å, in r²SCAN in a supercell of 192 atoms. HSE06's and PBEsol's are those, plus the method's own difference from r²SCAN in 72 atoms. Each supercell has one k-point, away from Γ, and a cutoff of 420 eV. The dipoles' long-range part has VASP's Born charges in PBEsol, and the electronic permittivity in r²SCAN from our DFT code. It's multiplied by 1.01 in HSE06 and 0.92 in PBEsol, as fitted to their distant force constants.", "Its third- and fourth-order constants were fitted to the forces in small, randomly shaken supercells, in r²SCAN and in PBEsol. HSE06 has no fit of its own. It takes r²SCAN's, with the third order multiplied by 0.99, the ratio of the two methods' cubic forces in one shaken supercell.", "The conductivity is the lattice's alone, with three-phonon, four-phonon and natural isotope scattering, and is a mean over directions unless one is named. Relaxation times were summed over a mesh of 10,625 wavevectors, except in the three lowest branches, which our own script summed over 6,000 distinct ones that crowd towards Γ. There the three- and four-phonon rates are interpolated, with the three-phonon ones near Γ calculated on meshes two and four times as fine. For longer waves than were calculated, both are taken to fall as the square of the frequency. What the full solution of the Boltzmann equation adds to the relaxation times' result was taken from a mesh of 2,025 wavevectors, and the tunnelling between branches was added."], "known_error": "This method missed our pass mark against measurements at 300 K. For 11 impurities that give few free carriers, r²SCAN's added thermal resistivity is typically off by a factor of 1.6, either way, where the mark was 1.5. The worst three are off by 2.5 to 3, and the conductivity itself typically by 22%. Of 21 pairs of their samples that differ clearly, 15 are in the right order. A twelfth impurity gave no result. No interstitial is in that check. It's much worse for dopants that give free carriers. For five in Si, 3C-SiC and GaN, the measured added resistivity is typically four times r²SCAN's, and can be far more, probably because the carriers' own scattering is left out. So these values aren't those of a crystal with that many free carriers. The change in the force constants is cut off beyond the nearest atoms, in every method alike. Against r²SCAN's own forces for a frozen sound wave, on ten dopants, that put the bonds' part of the scattering off by about 10% in the middle of the acoustic band, and by a typical factor of 1.5 (2.7 at worst) at the lowest frequencies tested, either way. Against published calculations of 12 defects, r²SCAN's added resistivity is within 40% for nine. For three shallow dopants it's about two to four times smaller than theirs, which we haven't explained."}, "results": {"r²SCAN": {"mean_conductivity_at_300_K_without_free_carriers_W_per_m_K": {"pure": 339, "1e17 per cm³": 338, "1e18 per cm³": 330, "1e19 per cm³": 276, "1e20 per cm³": 137, "1e21 per cm³": 44.7}, "defects_per_cm3_that_lower_it_by": {"a tenth": 4.5e+18, "half": 5.9e+19}, "with_1e20_defects_per_cm3": {"fall_at_300_K_percent": 60, "added_thermal_resistivity_at_300_K_m_K_per_kW": 4.4, "conductivity_at_300_K_with_part_of_the_scattering_W_per_m_K": {"the change of the bonds alone, as if the guest had no mass": 164}, "other_conductivities_W_per_m_K": {"across c, at 300 K": {"pure": 347, "with_defects": 143}, "along c, at 300 K": {"pure": 324, "with_defects": 123}, "at 200 K": {"pure": 724, "with_defects": 198}, "at 400 K": {"pure": 219, "with_defects": 107}, "at 600 K": {"pure": 129, "with_defects": 77.6}, "with boundaries that limit free paths to 20 nm, at 300 K": {"pure": 36.8, "with_defects": 24.5}, "with boundaries that limit free paths to 100 nm, at 300 K": {"pure": 103, "with_defects": 47.3}, "with boundaries that limit free paths to 1000 nm, at 300 K": {"pure": 227, "with_defects": 81.6}}, "below_which_half_of_the_heat_is_carried_by_relaxation_times_at_300_K": {"frequency_THz": {"pure": 5.4}, "free_path_nm": {"pure": 280}}, "mean_scattering_rates_of_phonons_at_300_K_per_ns": {"2 THz": {"by_the_defects": 0.94, "by_their_bonds_alone": 0.45, "in_the_pure_crystal": 3.2}, "3 THz": {"by_the_defects": 6.7, "by_their_bonds_alone": 3.1, "in_the_pure_crystal": 7.0}, "4 THz": {"by_the_defects": 64, "by_their_bonds_alone": 18, "in_the_pure_crystal": 13}, "6 THz": {"by_the_defects": 110, "by_their_bonds_alone": 96, "in_the_pure_crystal": 32}, "8 THz": {"by_the_defects": 170, "by_their_bonds_alone": 150, "in_the_pure_crystal": 63}, "12 THz": {"by_the_defects": 230, "by_their_bonds_alone": 230, "in_the_pure_crystal": 150}}}, "lowest_resonance": {"frequency_THz": 4.6}, "the_guest's_neighbours": [{"to": "1 N", "distance_Å": 1.93, "stretching_constant_eV_per_Å2": 11.2}, {"to": "2 N", "distance_Å": 2.07, "stretching_constant_eV_per_Å2": 4.3}, {"to": "2 N", "distance_Å": 2.15, "stretching_constant_eV_per_Å2": 2.0}, {"to": "2 Al", "distance_Å": 2.33, "stretching_constant_eV_per_Å2": 10.6}, {"to": "1 N", "distance_Å": 2.36, "stretching_constant_eV_per_Å2": -1.4}, {"to": "1 Al", "distance_Å": 2.42, "stretching_constant_eV_per_Å2": 8.2}], "principal_stiffnesses_against_moving_that_atom_alone_eV_per_Å2": {"Cr": [20.4, 25.0, 27.2]}}, "HSE06": {"mean_conductivity_at_300_K_without_free_carriers_W_per_m_K": {"pure": 334, "1e17 per cm³": 333, "1e18 per cm³": 326, "1e19 per cm³": 272, "1e20 per cm³": 135, "1e21 per cm³": 43.9}, "defects_per_cm3_that_lower_it_by": {"a tenth": 4.5e+18, "half": 5.9e+19}, "with_1e20_defects_per_cm3": {"fall_at_300_K_percent": 60, "added_thermal_resistivity_at_300_K_m_K_per_kW": 4.4, "conductivity_at_300_K_with_part_of_the_scattering_W_per_m_K": {"the change of the bonds alone, as if the guest had no mass": 161}, "other_conductivities_W_per_m_K": {"across c, at 300 K": {"pure": 342, "with_defects": 141}, "along c, at 300 K": {"pure": 320, "with_defects": 121}, "at 200 K": {"pure": 712, "with_defects": 194}, "at 400 K": {"pure": 216, "with_defects": 106}, "at 600 K": {"pure": 127, "with_defects": 76.7}, "with boundaries that limit free paths to 20 nm, at 300 K": {"pure": 36.8, "with_defects": 24.4}, "with boundaries that limit free paths to 100 nm, at 300 K": {"pure": 102, "with_defects": 46.9}, "with boundaries that limit free paths to 1000 nm, at 300 K": {"pure": 224, "with_defects": 80.5}}, "below_which_half_of_the_heat_is_carried_by_relaxation_times_at_300_K": {"frequency_THz": {"pure": 5.3}, "free_path_nm": {"pure": 280}}, "mean_scattering_rates_of_phonons_at_300_K_per_ns": {"2 THz": {"by_the_defects": 0.99, "by_their_bonds_alone": 0.49, "in_the_pure_crystal": 3.3}, "3 THz": {"by_the_defects": 7.2, "by_their_bonds_alone": 3.4, "in_the_pure_crystal": 7.1}, "4 THz": {"by_the_defects": 74, "by_their_bonds_alone": 21, "in_the_pure_crystal": 14}, "6 THz": {"by_the_defects": 120, "by_their_bonds_alone": 100, "in_the_pure_crystal": 32}, "8 THz": {"by_the_defects": 170, "by_their_bonds_alone": 160, "in_the_pure_crystal": 65}, "12 THz": {"by_the_defects": 240, "by_their_bonds_alone": 240, "in_the_pure_crystal": 150}}}, "lowest_resonance": {"frequency_THz": 4.5}, "the_guest's_neighbours": [{"to": "1 N", "distance_Å": 1.93, "stretching_constant_eV_per_Å2": 10.8}, {"to": "2 N", "distance_Å": 2.07, "stretching_constant_eV_per_Å2": 4.1}, {"to": "2 N", "distance_Å": 2.15, "stretching_constant_eV_per_Å2": 1.7}, {"to": "2 Al", "distance_Å": 2.33, "stretching_constant_eV_per_Å2": 10.9}, {"to": "1 N"}, {"to": "1 Al", "distance_Å": 2.42, "stretching_constant_eV_per_Å2": 8.7}], "principal_stiffnesses_against_moving_that_atom_alone_eV_per_Å2": {"Cr": [21.2, 25.4, 27.5]}}, "PBEsol": {"mean_conductivity_at_300_K_without_free_carriers_W_per_m_K": {"pure": 308, "1e17 per cm³": 307, "1e18 per cm³": 300, "1e19 per cm³": 248, "1e20 per cm³": 119, "1e21 per cm³": 38.0}, "defects_per_cm3_that_lower_it_by": {"a tenth": 4.2e+18, "half": 5.5e+19}, "with_1e20_defects_per_cm3": {"fall_at_300_K_percent": 61, "added_thermal_resistivity_at_300_K_m_K_per_kW": 5.1, "conductivity_at_300_K_with_part_of_the_scattering_W_per_m_K": {"the change of the bonds alone, as if the guest had no mass": 139}, "other_conductivities_W_per_m_K": {"across c, at 300 K": {"pure": 314, "with_defects": 125}, "along c, at 300 K": {"pure": 297, "with_defects": 107}, "at 200 K": {"pure": 644, "with_defects": 166}, "at 400 K": {"pure": 201, "with_defects": 95.7}, "at 600 K": {"pure": 118, "with_defects": 70.0}, "with boundaries that limit free paths to 20 nm, at 300 K": {"pure": 35.5, "with_defects": 23.8}, "with boundaries that limit free paths to 100 nm, at 300 K": {"pure": 97.6, "with_defects": 45.4}, "with boundaries that limit free paths to 1000 nm, at 300 K": {"pure": 211, "with_defects": 75.2}}, "below_which_half_of_the_heat_is_carried_by_relaxation_times_at_300_K": {"frequency_THz": {"pure": 5.2}, "free_path_nm": {"pure": 260}}, "mean_scattering_rates_of_phonons_at_300_K_per_ns": {"2 THz": {"by_the_defects": 1.5, "by_their_bonds_alone": 0.84, "in_the_pure_crystal": 3.7}, "3 THz": {"by_the_defects": 17, "by_their_bonds_alone": 7.8, "in_the_pure_crystal": 7.8}, "4 THz": {"by_the_defects": 150, "by_their_bonds_alone": 100, "in_the_pure_crystal": 15}, "6 THz": {"by_the_defects": 140, "by_their_bonds_alone": 100, "in_the_pure_crystal": 36}, "8 THz": {"by_the_defects": 180, "by_their_bonds_alone": 160, "in_the_pure_crystal": 70}, "12 THz": {"by_the_defects": 220, "by_their_bonds_alone": 230, "in_the_pure_crystal": 180}}}, "lowest_resonance": {"frequency_THz": 3.8}, "the_guest's_neighbours": [{"to": "1 N", "distance_Å": 1.93, "stretching_constant_eV_per_Å2": 10.6}, {"to": "2 N", "distance_Å": 2.06, "stretching_constant_eV_per_Å2": 4.2}, {"to": "2 N", "distance_Å": 2.16, "stretching_constant_eV_per_Å2": 1.3}, {"to": "2 Al", "distance_Å": 2.33, "stretching_constant_eV_per_Å2": 10.3}, {"to": "1 N"}, {"to": "1 Al", "distance_Å": 2.41, "stretching_constant_eV_per_Å2": 8.2}], "principal_stiffnesses_against_moving_that_atom_alone_eV_per_Å2": {"Cr": [18.9, 23.6, 26.3]}}}, "structure": {"host": {"cell_in_Å": {"r²SCAN": {"a": 3.105, "c": 4.976}, "HSE06": {"a": 3.104, "c": 4.975}, "PBEsol": {"a": 3.113, "c": 4.982}}, "sites_in_r²SCAN": [["Al", "2b", 0.3333, 0.6667, 0.0017], ["N", "2b", 0.3333, 0.6667, 0.3833]], "starting_structure": "a measured one from the Crystallography Open Database"}, "the_guest's_place_in_r²SCAN_as_fractions_of_the_cell": [0.072, 0.036, 0.665], "nearby_atoms_in_r²SCAN_in_Å_from_the_guest_with_x_along_a_and_y_in_the_plane_of_a_and_b": [["Cr", 0.0, 0.0, 0.0], ["N", 1.31, 0.76, 1.2], ["N", -1.63, 0.78, 1.01], ["N", -0.14, -1.81, 1.01], ["N", -0.19, 1.63, -1.39], ["N", 1.32, -0.98, -1.39], ["Al", -1.92, 0.88, -0.96], ["Al", -0.2, -2.11, -0.96], ["N", -1.66, -0.96, -1.37], ["Al", 1.51, 0.87, -1.67], ["Al", -0.16, 1.8, 1.82], ["Al", 1.48, -1.04, 1.82], ["Al", -1.77, -1.02, 1.74]]}, "notes": {"on all the methods": ["These values are for this defect alone, spread at random, with no clusters or precipitates. The higher concentrations may be far more than the crystal can dissolve.", "A charged defect comes with free carriers or with other defects that balance its charge, and their own scattering is left out, as is any heat that carriers conduct. For a shallow dopant, the free carriers can scatter more than the dopant does.", "The charge's pull on the ions is included only within the supercell. In 16 tests in r²SCAN, carrying it on to 11 Å by Coulomb's law typically raised the added resistivity by about 10% (from −4 to +21%), so it's probably a little low here, unless other charges screen that pull. The rates at the lowest frequencies typically rose by half, and at most nearly threefold, while some others fell. In 56 more tests it moved the lowest resonance by over 10% in about a tenth, and at most by a factor of two.", "Scattering by the defect's spin, or by its hopping between equivalent distortions, is left out.", "Spin–orbit coupling is left out.", "In r²SCAN, the added resistivity at 1e20 per cm³ changes by 2% without the finest mesh of wavevectors, by relaxation times, and by 0.42% if the second neighbours' own force constants come from the strain alone.", "The pure crystal's own force constants and scattering rates were calculated once beforehand, in 203 core-hours, which the runs below leave out.", "VASP prints its BRMIX warning once in a charged cell's first, rough run, since that starts from neutral atoms' density. That one is harmless."]}, "run_times": ["r²SCAN relaxation in VASP, 3 runs (73 to 193 atoms): 1,202 to 1,816 s each on 32 vCPUs (AMD EPYC, Intel Xeon).", "r²SCAN relaxation in VASP (73 atoms): 181 s on 16 vCPUs (AMD EPYC).", "r²SCAN force constants in VASP, 3 runs (73 atoms): 442 to 2,574 s each on 16 vCPUs (AMD EPYC, Intel Xeon).", "the change in the force constants, and the supercell's stability, 4 runs: 1 to 2 s each on 4 vCPUs (AMD EPYC, Intel Xeon).", "r²SCAN force constants in VASP, 10 runs (193 atoms): 1,673 to 4,389 s each on 32 vCPUs (AMD EPYC, Intel Xeon).", "the T-matrix, and the Boltzmann equation in phono3py, 3 runs: 239 to 297 s each on 16 vCPUs (AMD EPYC).", "the scattering's phase shifts, for any resonances, 3 runs: 55 to 81 s each on 16 vCPUs (AMD EPYC).", "HSE06 relaxation in VASP (73 atoms): 906 s on 16 vCPUs (AMD EPYC).", "HSE06 single point, with the orbitals' phases, in VASP (73 atoms): 333 s on 16 vCPUs (AMD EPYC).", "HSE06 force constants in VASP, 5 runs (73 atoms): 1,564 to 2,729 s each on 16 vCPUs (AMD EPYC, Intel Xeon).", "PBEsol relaxation in VASP (73 atoms): 375 s on 16 vCPUs (Intel Xeon).", "PBEsol force constants in VASP (73 atoms): 3,483 s on 16 vCPUs (Intel Xeon)."]}